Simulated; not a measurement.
{"formula": "Cu3NbTeSe3", "space_group": "R3m", "property": "relaxed structure and formation energy", "method": {"name": "r²SCAN", "program": "dft", "known_error": "On compounds other than oxides and halides in our tests, it missed measured formation enthalpies by 0.06 eV per atom and volumes by 1.6% on average. Its competing phases and elements may have used one too. Put on one zero, their energies agreed within 0.13 meV per atom in nine of ten, but about one magnetic run in fifty ended in another state."}, "notes": ["A learned potential took the relaxation's first steps, and DFT finished it. No distortion of lower symmetry was looked for, except any that an order of spins or orbitals brings, so the crystal may be unstable against one.", "The values with spin–orbit coupling rest on a further run, with no atom moved. All the others leave it out.", "The hull is built from a list of measured and predicted phases of these elements, in the same method. Most of those were relaxed by a learned potential and then loosely by DFT, which in a few left the potential's cell as it was.", "In our tests the cohesive energies of 22 transition metals missed by 0.4 eV per atom on average, and a compound carries its elements' errors in proportion.", "The formation energy is relative to fcc Cu, bcc Nb, trigonal Te and trigonal Se.", "Our list of phases has no other structure of this formula, so none was compared.", "r²SCAN puts Cu's and Ag's filled d levels too high, so such a compound's gap is typically 0.6 to 1.1 eV too narrow, and can close."], "structure": {"cell": {"a": 8.19, "c": 9.767}, "sites": [["Cu", "9b", 0.165, 0.835, 0], ["Nb", "3a", 0, 0, 0.1674], ["Te", "3a", 0, 0, 0.4388], ["Se", "9b", 0.1711, 0.8289, 0.7498]], "relaxed_in": "r²SCAN", "before_relaxation": {"source": "a calculated one from the Open Quantum Materials Database", "space_group": "R3m", "cell": {"a": 8.162, "c": 9.798}, "sites": [["Cu", "9b", 0.1646, 0.8354, 0], ["Nb", "3a", 0, 0, 0.1685], ["Te", "3a", 0, 0, 0.4404], ["Se", "9b", 0.1688, 0.8312, 0.7501]]}}, "values": {"formation_energy_eV_per_atom": -0.546, "energy_above_hull_meV_per_atom": 0, "cohesive_energy_eV_per_atom": 4.04, "band_gap_eV": 1.35, "gap_is_direct": false, "least_direct_gap_eV": 1.83, "density_g_per_cm3": 5.69, "volume_Å3_per_atom": 23.64, "magnetic_order": "none", "formation_energy_with_spin_orbit_eV_per_atom": -0.543, "band_gap_with_spin_orbit_eV": 1.29, "least_direct_gap_with_spin_orbit_eV": 1.82, "dimensions_of_bonding": 3, "is_polar": true, "nearest_neighbours_Å": {"Cu–Se": 2.44, "Nb–Se": 2.44, "Cu–Te": 2.6}, "neighbours": {"Cu": "3 Se (1 at 2.44 and 2 at 2.46 Å), 1 Te at 2.60 Å and 2 Nb at 2.86 and 2.89 Å [CuSe₃Te tetrahedron]", "Nb": "3 Se at 2.44 Å, 1 Te at 2.65 Å and 6 Cu (3 at 2.86 and 3 at 2.89 Å) [NbSe₃Te tetrahedron]", "Te": "3 Cu at 2.60 Å and 1 Nb at 2.65 Å", "Se": "1 Nb at 2.44 Å and 3 Cu (1 at 2.44 and 2 at 2.46 Å)"}, "lowest_mixture_of_other_formulas": [{"formula": "Cu3NbSe4", "space_group": "P-43m", "share_of_atoms": 0.75, "formation_energy_eV_per_atom": -0.609, "structure_is_from": "the Materials Project"}, {"formula": "Cu3NbTe4", "space_group": "P-43m", "share_of_atoms": 0.25, "formation_energy_eV_per_atom": -0.358, "structure_is_from": "the Materials Project"}], "energy_above_that_mixture_meV_per_atom": 0}, "notes_on_the_results": {"notes": ["Through its 1 Te and 3 Se, Cu shares edges with 2 Nb, and corners with 8 Cu (Cu–Se/Te–Cu 105 to 111°). Through its 1 Te and 3 Se, Nb shares edges with 6 Cu.", "The relaxed crystal is itself among the listed phases, one from OQMD.", "No moments survive from a start with parallel spins.", "The band gap is indirect, from the zone-boundary point k = (0, 1, 0.5) to the zone-boundary point k = (0.5, 0, 0.5). The least direct gap lies at the zone-boundary point k = (0.5, 0, 0.5). Here k is in the reciprocal axes of the conventional cell."]}, "run_times": {"relaxation_and_ground_state": ["The learned potential PET-MAD, first guess at the structure, which DFT may not use (8 atoms): 16 s on 4 vCPUs (AMD EPYC).", "r²SCAN single point, 3 runs (8 atoms): from 7 s (32 k-points) to 16 s (256 k-points) on 4 vCPUs (AMD EPYC), summing to 37 s.", "r²SCAN relaxation (8 atoms, 54 k-points, 5 steps): 14 s on 4 vCPUs (AMD EPYC).", "r²SCAN single point with band energies, 2 runs (8 atoms, 54 k-points): 11 s (bands at 20 k-points) and 21 s (bands at 50 k-points) on 4 vCPUs (AMD EPYC).", "r²SCAN+SOC single point with band energies (8 atoms, 32 k-points, bands at 10 k-points): 22 s on 4 vCPUs (AMD EPYC).", "Together these used 8.1 vCPU-minutes."]}}